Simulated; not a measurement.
{"formula": "TlMnCl3", "space_group": "Pm-3m", "property": "relaxed structure and ground state", "method": {"name": "optB88-vdW", "program": "VASP 6.6.1", "in_general": "The crystal is relaxed with density functional theory in VASP, a plane-wave PAW code, using optB88-vdW, a nonlocal van der Waals functional, with spin. DFT starts from a learned potential's guess (PET-MAD or PET-OMat) where that lies near the starting structure, and from the starting structure too where the guess goes far. A few collinear magnetic orders are tried wherever a moment survives, and the relaxation keeps the starting symmetry unless such an order lowers it. All this is at 0 K, for perfectly ordered crystals, without zero-point energy, spin–orbit coupling or a Hubbard U. VASP gives the energies, forces and stresses, and our own optimiser moves the atoms and the cell, with the stress corrected for the finite cutoff.", "caveats": ["Spin–orbit coupling, which is left out, may narrow this gap. In our tests on 202 insulators with thallium, pooled over methods from PBE and r²SCAN to hybrids and G₀W₀, it took 0.15 eV off the gap in the median, and up to 1.0.", "This functional's exchange is a GGA's, which makes a magnetic insulator's gap far too narrow, or closes it. In our test rev-vdW-DF2 gave NiCl₂ 1.0 eV, where HSE06 gave 4.2."]}, "notes": ["This functional's exchange is a GGA's, which makes a magnetic insulator's gap far too narrow, or closes it. In our test rev-vdW-DF2 gave NiCl₂ 1.0 eV, where HSE06 gave 4.2."], "values": {"volume_Å3_per_atom": 24.81, "density_g_per_cm3": 4.89, "formation_energy_eV_per_atom": -1.298, "band_gap_eV": 2.4, "least_direct_gap_eV": 2.4, "magnetic_order": "antiferromagnetic", "net_spin_moment_μB_per_formula_unit": 0.0, "largest_atomic_spin_moment_μB": 4.22}, "structure": {"cell": {"a": 4.987}, "sites": [["Tl", "1a", 0, 0, 0], ["Mn", "1b", 0.5, 0.5, 0.5], ["Cl", "3c", 0, 0.5, 0.5]], "relaxed_in": "optB88-vdW", "starting_structure": "a calculated one from the Materials Project", "before_relaxation": {"space_group": "Pm-3m", "cell": {"a": 5.069}, "sites": [["Tl", "1a", 0, 0, 0], ["Mn", "1b", 0.5, 0.5, 0.5], ["Cl", "3c", 0, 0.5, 0.5]]}}, "notes_on_the_results": {"notes": ["Relaxed TlMnCl₃: space group Pm-3m, 5 atoms in the primitive cell, 24.81 Å³ per atom, 4.89 g/cm³", "Neighbours: Tl has 12 Cl at 3.53 Å [TlCl₁₂ cuboctahedron]. Mn has 6 Cl at 2.49 Å [MnCl₆ octahedron]. Cl has 2 Mn at 2.49 Å (180° apart) and 4 Tl at 3.53 Å.", "Formation energy: −1.298 eV per atom, from hcp Tl (space group P6_3/mmc), antiferromagnetic γ-Mn (space group I4/mmm, not its usual form) and Cl₂ molecules.", "Magnetism: antiferromagnetic, with no net moment. Spins are opposed in all of the Mn–Mn pairs at 4.99 Å and in none at 7.05 Å. The spins form alternating (111) layers, 2.9 Å apart. The pairs that Cl bridges at over 140° are Mn–Cl–Mn at 4.99 Å (180°), all opposed. The moments within atomic spheres, whose radii are about 0.4 of each atom's shortest bond and so grow with it, are Mn ±4.22 μB.", "This is the lowest state found from four collinear starts. On the structure relaxed from parallel spins, rougher runs with fewer k-points give the states these energies in meV per Mn, by the share of Mn–Mn pairs that are opposed: this order (all at 5.02 Å), −120; 2/3 at 5.02 Å, −88; 1/3 at 5.02 Å, −48; parallel, 0. With each relaxed and with the full k-points, this state lies 125 meV per Mn below parallel spins.", "Band gap (optB88-vdW): 2.40 eV, direct. That is in the zone of the magnetic cell, which is twice as large as the crystal's primitive cell and folds its bands. Spin–orbit coupling, which is left out, may narrow this gap. In our tests on 202 insulators with thallium, pooled over methods from PBE and r²SCAN to hybrids and G₀W₀, it took 0.15 eV off the gap in the median, and up to 1.0."]}, "run_times": {"this_calculation": ["The learned potential PET-OMat, first guess at the structure, which DFT may not use (5 atoms): 7 s on 4 vCPUs (AMD EPYC).", "VASP, optB88-vdW single point, 5 runs (spin-polarised, light settings): from 17 s (5 atoms, 32 k-points) to 51 s (10 atoms, 16 k-points) on 16 vCPUs, summing to 2.7 min.", "The learned potential PET-OMat, finite-difference Hessian to precondition DFT's relaxation, 5 runs: from 8 s to 11 s (both of those: 5 atoms) on 4 vCPUs (AMD EPYC), summing to 45 s.", "VASP, optB88-vdW relaxation, 5 runs (spin-polarised, 3 steps): from 72 s (5 atoms, 5×5×5 k-mesh) to 3.6 min (10 atoms, 5×5×5 k-mesh) on 16 vCPUs, summing to 11 min.", "VASP, optB88-vdW single point with band energies (10 atoms, 5×5×5 k-mesh, bands at 24 k-points, spin-polarised): 2.8 min on 16 vCPUs (AMD EPYC).", "Together these used 4.5 vCPU-hours."]}}